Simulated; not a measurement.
{"step": "NH3* → NH2* + H*", "covered_by": "NH*, 10 in the cell, or 9.1 a nm²", "face": "Ir(211)", "about": "Part of a network of reactions for the thermal atomic layer deposition of Ir on itself. The slab was cut from the crystal at rev-vdW-DF2's lattice (a = 3.859 Å), and is 8.5 Å thick, with its lowest 50% of atoms held. It has (111) terraces three atoms wide, between (100) steps. In rev-vdW-DF2's tests of this slab with Cl, CO and an adatom, a finer k-mesh than the energies' moved an energy of adsorption by up to 0.008 eV (0.4%), a wider cell (where the site was the same) by 0.009 eV (0.5%), and more held layers by 0.02 eV (1.2%), where the percentages are of those energies' mean size.", "method": "Plane-wave PAW DFT in our DFT code. rev-vdW-DF2 made the structures and vibrations, from starts that learned potentials proposed, and r²SCAN+rVV10, optB88-vdW and RPBE are single points on those structures. optB88-vdW is close kin to rev-vdW-DF2, so their agreement shows little. RPBE has no dispersion, so it binds large fragments too weakly, to the slab and to each other. A star marks what is adsorbed. Energies are electronic, with no zero-point energy unless they say so. PET-MAD ran with D3 dispersion. The slab is Ir72, with its lowest 36 atoms held, in a cell of 1.09 nm² by 25 Å, with a dipole correction. Its k-mesh is 2×2 shifted for structures and 3×3 shifted for energies, which are extrapolated from a Gaussian smearing of 0.2 eV. Each energy had a search for lower electronic states. rev-vdW-DF2's also tested for a magnet, and the other methods have spin only where it found one. In a bond or a structure the slab's atoms are marked (s) and the layer's (l), and z is from the slab's highest atom under the layer alone. Atoms count as bonded within 1.22 times the sum of their covalent radii plus 0.1 Å, and hollows of different stacking aren't told apart. Wavenumbers are with the slab held still, so by the reduced mass the stretch of a bond to one of its atoms is too low, by up to about half where that atom is much the lighter. The layer is held still too, so the stretch of a heavy atom's bond to one of its light atoms can be several times too low. The layer's copies are spectators, and whatever the equation names is added to them. Every structure has that same count, which stay whole on the slab but are arranged anew, and its energy is taken against the layer alone, as its own search arranged it, which needn't be the lowest way. What is added can squeeze the spectators into the rest of a small cell, which can cost more than on a wide face at this coverage. Only a metal atom that is added, bare or in a complex, may bond to spectators, and not if one of its ligands is their like. Any other bond to one counts as another species, and so as another step. Whether such a layer would form, or last at a process's temperature, isn't tested here. Each reactant and product is at its lowest found, in a cell of its own with the whole layer.", "the_layer_alone_in_rev-vdW-DF2": {"copies_by_their_bonds": {"N to 3 Ir": 5, "N to 2 Ir": 5}}, "search": "The learned potential PET-MAD began 18 scans and 40 guesses with the bonds half made, tried tops in 64 further arrangements of the spectators, and refined the lowest. DFT tried 3 of its lowest paths, and a lower one may exist. Moves between sites, of the spectators too, are taken to be faster than the step.", "known_errors": ["Against 15 barriers of small molecules on Ru, Rh, Ir and NiAl, derived from measurements (three are those of functionals that match molecular beams, one of them RPBE), the mean absolute error was 0.41 eV (46% of the mean size) in rev-vdW-DF2, 0.50 (55%) in r²SCAN+rVV10, 0.35 (39%) in optB88-vdW and 0.16 (18%) in RPBE. On average rev-vdW-DF2 put the 7 from the gas 0.56 eV (77%) too low, the 5 splittings on the surface 0.29 eV (31%) too low and the 3 recombinations 0.28 eV (22%) too high. In rev-vdW-DF2, 29 differences between them of over 0.2 eV (0.87 on average) were 58% off, and 86% had the right sign. So rev-vdW-DF2 missed our pass mark (0.2 eV and 25%, with differences under 50% off and 85% right in sign). RPBE met it. Trends between faces are barely tested. No measured case had a halogen, a precursor or a large ligand, or was on Mo or a silicide.", "That check is of clean faces. Among spectators only two values were checked, water's binding among O on Ru and CO's barrier to burning among O on Rh (with 0.44 of a layer, against the measured 0.5), and the mean absolute error was 0.18 eV (20% of the mean size) in rev-vdW-DF2, 0.33 (37%) in r²SCAN+rVV10, 0.18 (21%) in optB88-vdW and 0.27 (30%) in RPBE. These are too few for a pass.", "A lower arrangement may exist. A fragment that is no step's reactant has seldom had such a start.", "Of 161 random states and tops on covered faces, a search twice as long from another seed found one lower by over 0.1 eV for 29 (18%), by 1.12 eV at most, and only a higher one for 25. It found one for 1 of the 2 that had none.", "In 14 random cases with no spin in the narrower cells, VASP's r²SCAN+rVV10 gave the saddles' heights over their two ends within 0.008 eV of this program's on average (1.0% of their mean size), and 0.04 eV at worst."], "outcome": "The top is a saddle that was converged on DFT's forces, with a negative curvature along its mode. DFT relaxations from its two sides gave the structures before and after it. Those could stop at 0.05 eV/Å, so either may be a shelf and no true minimum.", "top_above_the_reactants_eV": {"covered": {"rev-vdW-DF2": 1.41, "r²SCAN+rVV10": 1.51, "optB88-vdW": 1.43, "RPBE": 1.48, "range": "0.10 eV, 7% of their mean size (0.10 eV without RPBE)"}, "clean": {"rev-vdW-DF2": 0.92, "r²SCAN+rVV10": 0.9, "optB88-vdW": 0.96, "RPBE": 0.99}}, "top_above_the_free_molecule_eV": {"covered": {"rev-vdW-DF2": 0.5, "r²SCAN+rVV10": 0.43, "optB88-vdW": 0.49, "RPBE": 1.2, "range": "0.77 eV, 118% of their mean size (0.07 eV without RPBE)", "signs": "agree"}, "clean": {"rev-vdW-DF2": -0.54, "r²SCAN+rVV10": -0.73, "optB88-vdW": -0.47, "RPBE": 0.04}}, "top_above_the_products_eV": {"covered": {"rev-vdW-DF2": 0.96, "r²SCAN+rVV10": 1.17, "optB88-vdW": 0.89, "RPBE": 0.84, "range": "0.33 eV, 34% of their mean size (0.28 eV without RPBE)"}, "clean": {"rev-vdW-DF2": 1.53, "r²SCAN+rVV10": 1.61, "optB88-vdW": 1.53, "RPBE": 1.52}}, "reaction_energy_eV": {"covered": {"rev-vdW-DF2": 0.45, "r²SCAN+rVV10": 0.35, "optB88-vdW": 0.54, "RPBE": 0.65, "range": "0.30 eV, 60% of their mean size (0.19 eV without RPBE)", "signs": "agree"}, "clean": {"rev-vdW-DF2": -0.61, "r²SCAN+rVV10": -0.71, "optB88-vdW": -0.57, "RPBE": -0.53}}, "rise_of_the_top_from_the_clean_face_eV": {"rev-vdW-DF2": 1.05, "r²SCAN+rVV10": 1.16, "optB88-vdW": 0.96, "RPBE": 1.16, "range": "0.20 eV, 18% of their mean size (0.20 eV without RPBE)", "signs": "agree"}, "rates": {"about": "By transition-state theory, at kT/h over the highest in free energy of the top and the two sides, with no tunnelling, diffusion or count of equivalent paths. Where two fragments meet, a constant is per site, and is to be multiplied by both coverages. The adsorbate's atoms vibrate harmonically on a rigid slab, with imaginary modes and those under 50 cm⁻¹ raised to that, which understates the entropy of what is loosely bound. They leave out the layer's own vibrations and the entropy of its arrangements.", "°C": [200, 300, 400], "forward": {"rev-vdW-DF2_zero_point_change_to_the_top_eV": -0.2, "rev-vdW-DF2_prefactor_over_the_top_at_300_°C_per_s": "3.9e+12", "log10_rate_constant_per_s": {"rev-vdW-DF2": [-0.4, 1.9, 3.6], "r²SCAN+rVV10": [-1.5, 1.0, 2.8], "optB88-vdW": [-0.6, 1.7, 3.4], "RPBE": [-1.2, 1.3, 3.0], "range": [1.1, 0.9, 0.8], "range_without_RPBE": [1.1, 0.9, 0.8]}}, "backward": {"rev-vdW-DF2_zero_point_change_to_the_top_eV": -0.08, "rev-vdW-DF2_prefactor_over_the_top_at_300_°C_per_s": "9.3e+12", "log10_rate_constant_per_s": {"rev-vdW-DF2": [3.5, 5.2, 6.4], "r²SCAN+rVV10": [1.3, 3.4, 4.8], "optB88-vdW": [4.2, 5.8, 6.9], "RPBE": [4.8, 6.3, 7.3], "range": [3.5, 2.9, 2.5], "range_without_RPBE": [2.9, 2.4, 2.1]}}, "from_the_gas": {"about": "Of an ideal gas that is trapped at every collision, and then either leaves or takes this step, on 15 sites a nm². It assumes a free way to where the path begins, which may be a ready hole in the layer, so the real chance may be orders of magnitude lower.", "collisions_per_site_and_s_at_10_Pa": [20000.0, 18000.0, 16000.0], "log10_chance_per_collision_if_the_way_in_is_free": {"rev-vdW-DF2": [-8.1, -7.3, -6.7], "r²SCAN+rVV10": [-7.4, -6.7, -6.1], "optB88-vdW": [-7.9, -7.1, -6.6], "RPBE": [-15.5, -13.4, -11.9], "range": [8.1, 6.7, 5.8], "range_without_RPBE": [0.7, 0.6, 0.6]}}}, "in_rev-vdW-DF2": {"apart": {"NH3*": "N to 1 Ir", "H*": "H to 2 Ir", "NH2*": "N to 2 Ir"}, "along_the_path": {"before": {"eV_against_the_top_on_the_structures_mesh": -1.39, "parting_N1–H4_Å": 1.03, "bonded": "N to 1 Ir"}, "top": {"eV_against_the_top_on_the_structures_mesh": 0.0, "parting_N1–H4_Å": 1.75, "bonded": "N to 1 Ir; H to 1 Ir"}, "after": {"eV_against_the_top_on_the_structures_mesh": -0.08, "parting_N1–H4_Å": 2.43, "bonded": "N to 1 Ir; H to 1 Ir"}}, "at_the_top": {"bonds_to_the_slab_Å": {"N1–Ir(s)": [2.01], "H4–Ir(s)": [1.66]}, "own_bonds_Å": {"N1–H2": 1.04, "N1–H3": 1.02}, "bader_charge_e": -0.13, "bader_charges_e": {"N1": -1.0, "H2": 0.42, "H3": 0.37, "H4": 0.1}, "work_function_eV": {"the_layer_alone": 3.67, "with_it": 3.84}, "wavenumbers_cm-1": "329i 229 371 420 579 658 764 908 1432 1484 3061 3400", "to_the_nearest_spectators_Å": ["H2–N(l) 1.94", "H3–N(l) 2.35", "H4–N(l) 2.43"], "structure_Å": "N1 0.00 0.00 1.02; H2 -0.52 -0.88 1.18; H3 0.70 0.23 1.72; H4 -1.10 1.30 0.60; Ir(s) 0.56 0.38 -0.88; Ir(s) -1.49 2.10 -0.80; N(l) -1.69 -2.43 1.18; N(l) 2.00 2.17 1.39; N(l) -3.29 2.15 0.01"}}, "run_times": ["a search for a fragment's layers with the learned potential PET-MAD (120 atoms): 3,368 s on 16 vCPUs (AMD EPYC).", "anneals by molecular dynamics, and relaxations with a learned potential, and not DFT (92 atoms): 101 s on one shared H100.", "relaxations with a learned potential, and not DFT (92 atoms): 2 s on one shared H100.", "rev-vdW-DF2 relaxation of a slab in our DFT code, 4 runs (92 atoms): 107 to 181 s each on 16 vCPUs (AMD EPYC).", "rev-vdW-DF2 single point on a slab in our DFT code, with a search for lower electronic states, 3 runs (92 to 96 atoms): 28 to 1,236 s each on 16 vCPUs (AMD EPYC, Intel Xeon).", "a search for a fragment's poses with the learned potential PET-MAD (76 atoms): 95 s on 16 vCPUs (AMD EPYC).", "a search for a step's saddles with the learned potential PET-MAD, 2 runs (76 to 96 atoms): 374 to 1,502 s each on 16 vCPUs (AMD EPYC, Intel Xeon).", "a search for a fragment's poses among spectators with the learned potential PET-MAD (96 atoms): 613 s on 16 vCPUs (Intel Xeon).", "rev-vdW-DF2 search for a saddle and its ends in our DFT code, with the learned potential PET-MAD choosing the steps (96 atoms): 1,239 s on 16 vCPUs (AMD EPYC).", "r²SCAN+rVV10 single point on a slab in our DFT code, with a search for lower electronic states, 2 runs (92 to 96 atoms): 278 to 279 s each on 16 vCPUs (AMD EPYC, Intel Xeon).", "optB88-vdW single point on a slab in our DFT code, with a search for lower electronic states, 2 runs (92 to 96 atoms): 80 to 116 s each on 16 vCPUs (AMD EPYC, Intel Xeon).", "RPBE single point on a slab in our DFT code, with a search for lower electronic states, 2 runs (92 to 96 atoms): 33 to 60 s each on 16 vCPUs (AMD EPYC).", "rev-vdW-DF2 force constants of an adsorbate by finite differences in our DFT code (96 atoms): 474 s on 16 vCPUs (AMD EPYC)."]}